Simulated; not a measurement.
{"formula": "CuP2", "space_group": "P2_1/c", "property": "relaxed structure and ground state", "method": {"name": "vdW-DF3-opt2", "program": "VASP 6.6.1", "in_general": "The crystal is relaxed with density functional theory in VASP, a plane-wave PAW code, using vdW-DF3-opt2, a nonlocal van der Waals functional, with spin. DFT starts from a learned potential's guess (PET-MAD or PET-OMat) where that lies near the starting structure, and from the starting structure too where the guess goes far. A few collinear magnetic orders are tried wherever a moment survives, and the relaxation keeps the starting symmetry unless such an order lowers it. All this is at 0 K, for perfectly ordered crystals, without zero-point energy, spin–orbit coupling or a Hubbard U. VASP gives the energies, forces and stresses, and our own optimiser moves the atoms and the cell, with the stress corrected for the finite cutoff."}, "structure": {"cell": {"a": 5.784, "b": 4.812, "c": 7.511, "beta": 112.64}, "sites": [["Cu", "4e", 0.1458, 0.0367, 0.4183], ["P", "4e", 0.2441, 0.7217, 0.6985], ["P", "4e", 0.4055, 0.1174, 0.0796]], "relaxed_in": "vdW-DF3-opt2", "starting_structure": "a measured one from the Crystallography Open Database", "before_relaxation": {"space_group": "P2_1/c", "cell": {"a": 5.802, "b": 4.807, "c": 7.525, "beta": 112.68}, "sites": [["Cu", "4e", 0.1435, 0.0395, 0.4158], ["P", "4e", 0.2493, 0.7212, 0.6989], ["P", "4e", 0.4066, 0.1147, 0.0805]]}}, "values": {"volume_Å3_per_atom": 16.08, "density_g_per_cm3": 4.32, "formation_energy_eV_per_atom": -0.136, "band_gap_eV": 0.8, "least_direct_gap_eV": 0.85, "magnetic_order": "none"}, "measured": ["Measured at an unlisted temperature: a = 5.802 Å, b = 4.807 Å, c = 7.525 Å and β = 112.68° (Acta Chemica Scandinavica 19, 229, 1965; COD 1541349). The relaxed volume is 0.4% smaller. In the measured cell, the relaxed fractional coordinates put every atom within 0.03 Å of its measured place."], "notes_on_the_results": {"notes": ["Relaxed CuP₂: space group P2_1/c, 12 atoms in the primitive cell, 16.08 Å³ per atom, 4.32 g/cm³", "Neighbours: Cu has 4 P at 2.26 to 2.48 Å and 1 Cu at 2.46 Å [CuP₄, with angles of 96 to 119°; 1 more P at 3.28 Å]. P1 has 2 P at 2.21 and 2.23 Å and 3 Cu (1 at 2.31, 1 at 2.38 and 1 at 2.48 Å). P2 has 3 P (1 at 2.21, 1 at 2.22 and 1 at 2.23 Å) and 1 Cu at 2.26 Å.", "Formation energy: −0.136 eV per atom, from fcc Cu (space group Fm-3m) and black P (space group Cmce; measured enthalpies start from red P or else from white P, which lies higher).", "Magnetism: no moments survive from a start with parallel spins.", "Band gap (vdW-DF3-opt2): 0.80 eV, indirect, from a point near k = (0, 0.33, 0) to a point near k = (0.08, 0, 0.19). The least direct gap is 0.85 eV, at a point near k = (0.01, 0, 0.19). Here k is in the reciprocal axes of the conventional cell."]}, "run_times": {"this_calculation": ["VASP, vdW-DF3-opt2 single point, 2 runs (12 atoms): 34 s (24 k-points, spin-polarised, light settings) and 57 s (120 k-points) on 16 vCPUs.", "The learned potential PET-OMat, finite-difference Hessian to precondition DFT's relaxation, 2 runs (12 atoms): 10 to 11 s each on 4 vCPUs (AMD EPYC).", "VASP, vdW-DF3-opt2 relaxation, 2 runs (12 atoms): 87 s (24 k-points, 4 steps) and 2.6 min (120 k-points, 3 steps) on 16 vCPUs (AMD EPYC).", "VASP, vdW-DF3-opt2 single point with band energies (12 atoms, 120 k-points, bands at 263 k-points): 4.5 min on 16 vCPUs (Intel Xeon).", "Together these used 2.7 vCPU-hours."]}}